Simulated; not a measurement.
{"formula": "Sc3FeAg", "space_group": "P2_1/m", "property": "relaxed structure and formation energy", "method": {"name": "r²SCAN", "program": "dft", "known_error": "On magnetic metals in our tests, it missed measured formation enthalpies by 0.08 eV per atom and volumes by 2% on average. Its competing phases and elements may have used any of our builds. Put on one zero, their energies agreed within 0.13 meV per atom in nine of ten, but about one magnetic run in fifty ended in another state."}, "notes": ["A learned potential took the relaxation's first steps, and DFT finished it. No distortion of lower symmetry was looked for, except any that an order of spins or orbitals brings, so the crystal may be unstable against one.", "The hull is built from a list of measured and predicted phases of these elements, in the same method. Most of those were relaxed by a learned potential and then loosely by DFT, which in a few left the potential's cell as it was.", "In our tests the cohesive energies of 22 transition metals missed by 0.4 eV per atom on average, and a compound carries its elements' errors in proportion.", "The states at the Fermi level are averaged over about 0.1 eV.", "A label such as Sc1 counts that element's sites, in the structure's order.", "The formation energy is relative to hcp Sc (ferromagnetic in r²SCAN, unlike the real metal; the moments lower that metal by about 40 meV per Sc atom), ferromagnetic bcc Fe and fcc Ag.", "Our list of phases has no other structure of this formula, so none was compared.", "r²SCAN puts the magnetic metals Cr, Fe and Co too low in energy beside many of their compounds, so one that has been made can seem unstable, most of all where that element is among its competing phases. In our tests, the formation energies of CoSb, Co₂P, Zr₂Co, HfCo₂, FeGe, FeSi and Cr₃Si lay about 0.1 to 0.2 eV per atom above measured ones, but those of Pt's alloys with Cr or Fe (CrPt₃, FePt, FePt₃ and Fe₃Pt) lay about as far below.", "r²SCAN can give a metal moments that are too large, or that the real one lacks, and can choose the wrong order."], "values": {"formation_energy_eV_per_atom": -0.082, "energy_above_hull_meV_per_atom": 84, "cohesive_energy_eV_per_atom": 4.01, "band_gap_eV": 0.0, "states_at_fermi_level_per_eV_per_atom": 0.67, "unenhanced_sommerfeld_coefficient_mJ_per_K2_per_mol_of_atoms": 1.58, "density_g_per_cm3": 4.86, "volume_Å3_per_atom": 20.41, "magnetic_order": "ferrimagnetic", "kind_of_order_is_decided_in_this_method": true, "net_moment_μB_per_formula_unit": 0.37, "dimensions_of_bonding": 3, "is_polar": false, "nearest_neighbours_Å": {"Fe–Fe": 2.3, "Sc–Fe": 2.71, "Sc–Ag": 2.81}, "neighbours": {"Sc1": "3 Fe (2 at 2.73 and 1 at 3.11 Å), 3 Ag (1 at 2.95 and 2 at 2.98 Å) and 6 Sc (2 at 3.24, 2 at 3.38 and 2 at 3.48 Å)", "Sc2": "3 Fe (2 at 2.71 and 1 at 2.98 Å), 2 Ag at 2.92 Å and 9 Sc at 3.31 to 3.64 Å", "Sc3": "1 Fe at 2.72 Å, 3 Ag (2 at 2.81 and 1 at 3.23 Å) and 9 Sc at 3.24 to 3.54 Å", "Fe": "2 Fe at 2.30 Å (94° apart) and 7 Sc at 2.71 to 3.11 Å", "Ag": "8 Sc at 2.81 to 3.23 Å and 2 Ag at 3.38 Å"}, "lowest_mixture_of_other_formulas": [{"formula": "Sc2Ag", "space_group": "Fd-3m", "share_of_atoms": 0.6, "formation_energy_eV_per_atom": -0.195, "structure_is_from": "Alexandria"}, {"formula": "ScFe2", "space_group": "Fd-3m", "share_of_atoms": 0.3, "formation_energy_eV_per_atom": -0.164, "structure_is_from": "the Materials Project"}, {"formula": "Sc", "share_of_atoms": 0.1}], "energy_above_that_mixture_meV_per_atom": 84}, "structure": {"cell": {"a": 7.938, "b": 3.377, "c": 8.059, "beta": 109.1}, "sites": [["Sc", "2e", 0.0849, 0.25, 0.3344], ["Sc", "2e", 0.2854, 0.25, 0.9405], ["Sc", "2e", 0.5736, 0.25, 0.6859], ["Fe", "2e", 0.9057, 0.25, 0.9281], ["Ag", "2e", 0.7212, 0.25, 0.3571]], "relaxed_in": "r²SCAN", "before_relaxation": {"source": "a calculated one from the Alexandria database", "space_group": "P2_1/m", "cell": {"a": 8.004, "b": 3.343, "c": 8.02, "beta": 108.99}, "sites": [["Sc", "2e", 0.0761, 0.25, 0.3274], ["Sc", "2e", 0.2856, 0.25, 0.9408], ["Sc", "2e", 0.5824, 0.25, 0.693], ["Fe", "2e", 0.9074, 0.25, 0.9316], ["Ag", "2e", 0.7186, 0.25, 0.3649]]}}, "run_times": {"relaxation_and_ground_state": ["The learned potential PET-OMat, first guess at the structure, which DFT may not use (10 atoms): 11 s on 4 vCPUs (AMD EPYC).", "r²SCAN single point, 2 runs (10 atoms): 19 s (216 k-points, light settings) and 25 s (48 k-points, spin-polarised) on 4 vCPUs (AMD EPYC).", "r²SCAN single point, 21 runs (spin-polarised): from 17 s (10 atoms, 216 k-points, light settings) to 3.0 min (40 atoms, 132 k-points) on 16 vCPUs, summing to 17 min.", "r²SCAN relaxation, 3 runs (spin-polarised): from 36 s (10 atoms, 180 k-points, 6 steps) to 2.6 min (40 atoms, 48 k-points, 5 steps) on 16 vCPUs (AMD EPYC), summing to 3.9 min.", "r²SCAN single point, 3 runs (10 atoms, spin-polarised, light settings): from 2.3 min (192 k-points) to 3.0 min (216 k-points) on 16 vCPUs (AMD EPYC), summing to 8.2 min.", "r²SCAN single point with band energies (10 atoms, 528 k-points, bands at 311 k-points, spin-polarised): 50 s on 16 vCPUs (AMD EPYC).", "Together these used 7.9 vCPU-hours."]}}